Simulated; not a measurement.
{"formula": "Hf6AuSn", "space_group": "Pm-3", "property": "Mössbauer parameters", "of": {"nucleus": "119Sn"}, "method": {"name": "r²SCAN", "program": "dft", "known_error": "In our tests its isomer shifts missed 27 measured ones by 0.12 mm/s on average, and its splittings were typically a quarter off, and too large for tin(II)."}, "notes": ["The parameters are for atoms at rest. Velocities are for the γ ray of 23.87 keV.", "The isomer shift is against CaSnO₃ or SnO₂, from the density at the nucleus by a straight line that is fitted to the measured shifts of 27 sites. How well it ranks similar crystals hasn't been tested.", "The values leave out spin–orbit coupling."], "structure": {"cell": {"a": 5.499}, "sites": [["Hf", "6f", 0.2461, 0, 0.5], ["Au", "1a", 0, 0, 0], ["Sn", "1b", 0.5, 0.5, 0.5]], "relaxed_in": "r²SCAN", "starting_structure": "a calculated one from the Alexandria database"}, "values": {"sites": {"Sn": {"isomer_shift_mm_per_s": 1.47, "quadrupole_splitting_mm_per_s": 0}}}, "ground_state": {"method": "r²SCAN", "program": "dft", "energy_above_hull_meV_per_atom": 33, "magnetic_order": "none"}, "notes_on_the_results": {"notes": ["By Löwdin's projections, Sn's valence shell holds 1.24 s and 3.13 p electrons. These counts move charge from anions to cations, so they compare only between sites with like neighbours, and to about 0.03 electron. In a few test crystals an s electron was worth about +3.6 mm/s of shift, and a p electron −0.4."]}, "run_times": {"this_property": ["r²SCAN single point with electric field gradients (8 atoms, 2,662 k-points): 13 s on 16 vCPUs (AMD EPYC).", "r²SCAN single point with electric field gradients (8 atoms, 1,024 k-points): 28 s on 4 vCPUs (AMD EPYC).", "r²SCAN single point (8 atoms, 9×9×9 k-mesh): 25 s on 4 vCPUs (AMD EPYC).", "Together these used 7.0 vCPU-minutes."]}}